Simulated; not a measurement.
{"formula": "Ir2Al9", "space_group": "P2_1/c", "property": "core-level binding energy in X-ray photoemission", "of": {"line": "Al 2p3/2"}, "method": {"name": "HSE06 without the valence electrons' spin–orbit coupling, with a core electron lifted to the Fermi level on one atom in a supercell of 44 atoms, and the valence electrons relaxed (ΔSCF)", "program": "dft", "known_error": "In our tests without moments, this calculation in HSE06 missed 25 measured lines of B to Ti by 0.45 eV on average, mostly on the low side."}, "notes": ["The sites of Al are numbered as the structure lists them, and a value without a site is the mean over its atoms.", "The energies are the calculation's own, with no measured line to set their scale. In the supercell, the DFT code's search for a lower state of the electrons was off. Satellites, vibrations and surfaces are left out."], "values": {"binding_energy_from_the_fermi_level_eV": 72.81, "binding_energy_from_the_fermi_level_by_site_eV": {"Al1": 73.08, "Al2": 72.77, "Al3": 72.85, "Al4": 72.77, "Al5": 72.69}, "counted_from": "the Fermi level"}, "structure": {"cell": {"a": 6.356, "b": 6.434, "c": 8.709, "beta": 95.09}, "sites": [["Ir", "4e", 0.2637, 0.1232, 0.8312], ["Al", "2a", 0, 0, 0], ["Al", "4e", 0.0984, 0.714, 0.2258], ["Al", "4e", 0.2142, 0.1045, 0.5393], ["Al", "4e", 0.3879, 0.6933, 0.4983], ["Al", "4e", 0.4023, 0.0198, 0.272]], "relaxed_in": "r²SCAN", "starting_structure": "a measured one from the Crystallography Open Database"}, "ground_state": {"method": "r²SCAN", "program": "dft", "energy_above_hull_meV_per_atom": 0, "magnetic_order": "none"}, "notes_on_the_results": {"notes": ["The same calculation in plain r²SCAN gives a mean of 74.31 eV. Part of that difference is the core's own, and alike in all of the element's crystals."]}, "run_times": {"this_property": ["HSE06 single point (22 atoms, 72 k-points): 4.5 min on 16 vCPUs (AMD EPYC).", "HSE06 ΔSCF core-level binding energy from a ground state and a spin-polarised core-hole run, 5 runs (44 atoms, 36 k-points): 14 to 33 min each on 32 vCPUs, summing to 2.1 h.", "r²SCAN single point (22 atoms, 72 k-points): 7 s on 16 vCPUs (AMD EPYC).", "r²SCAN ΔSCF core-level binding energy from a ground state and a spin-polarised core-hole run, 5 runs (44 atoms, 36 k-points): 60 s to 1.9 min each on 16 vCPUs (AMD EPYC), summing to 6.7 min.", "Together these used 70 vCPU-hours."]}}